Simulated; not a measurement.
{"formula": "Hf2InP", "space_group": "R-3m", "property": "Bader charges", "method": {"name": "r²SCAN, with Bader's analysis of the density", "program": "our DFT code", "known_error": "In our tests on over 100 crystals, our DFT code's and VASP's mean charges of an element differed by 0.01 e in the median, and by about 0.3 e at most, in perchlorates, where our DFT code's match a calculation with all the electrons."}, "notes": ["A Bader charge is not an oxidation state: in a salt it's usually smaller, and in an alloy it also counts how the atoms share the space.", "Our own script averages the atoms' charges, and gives any maximum of the density on a bond between two like atoms of a non-metal or metalloid to those atoms.", "Electrons between the atoms, as in an electride, count as an atom's unless the density has a maximum there.", "The values leave out spin–orbit coupling."], "values": {"mean_charges_e": {"Hf": 1.46, "In": -0.96, "P": -1.97}, "mean_basin_volumes_Å3": {"Hf": 15.7, "In": 29.4, "P": 21.5}}, "structure": {"cell": {"a": 3.542, "c": 22.724}, "sites": [["Hf", "6c", 0, 0, 0.2311], ["In", "3a", 0, 0, 0], ["P", "3b", 0, 0, 0.5]], "relaxed_in": "r²SCAN", "starting_structure": "a calculated one from the Alexandria database"}, "ground_state": {"method": "r²SCAN", "program": "our DFT code", "energy_above_hull_meV_per_atom": 74, "magnetic_order": "none"}, "run_times": {"this_property": ["Our DFT code, r²SCAN single point with Bader charges (4 atoms, 2,700 k-points): 37 s on 4 vCPUs (Intel Xeon)."]}}